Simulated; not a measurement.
{"formula": "FrMoF4", "space_group": "P4/mbm", "property": "relaxed structure and formation energy", "method": {"name": "r²SCAN+U (U = 2.7 eV on Mo)", "program": "dft", "known_error": "On oxides and halides with a U in our tests, it missed measured formation enthalpies by 0.03 eV per atom and volumes by 1% on average."}, "notes": ["The values with spin–orbit coupling rest on a further run, with no atom moved and the spins started along c. All the others leave it out.", "The hull is built from a list of measured and predicted phases of these elements, in the same method. Most of those were relaxed by a learned potential and then loosely by DFT, which in a few left the potential's cell as it was.", "The energies of the metals with a U, and of O₂, F₂ and Cl₂, each have a shift that is fitted to measured formation enthalpies.", "In our tests on fluorides of Cr and Co, the method favoured the metal's higher valence by about 0.2 eV per metal atom, which bears on the energy above the hull.", "A label such as F1 counts that element's sites, in the structure's order.", "The formation energy is relative to bcc Fr (a calculated form, as the solid has never been made), Mo's fitted energy and F₂'s fitted energy.", "Nearly all the compounds of Fr from which the hull is built are copies of like elements' compounds, so a missing competing phase is likelier than usual.", "Francium has no stable isotope, so this crystal is radioactive.", "The gap in r²SCAN+U may be too narrow, but a U on Mo or W can also open a gap in a crystal that is really a metal.", "r²SCAN+U can choose the wrong magnetic order, or give one to a crystal that really has none."], "structure": {"cell": {"a": 5.702, "c": 6.933}, "sites": [["Fr", "2c", 0, 0.5, 0.5], ["Mo", "2a", 0, 0, 0], ["F", "4e", 0, 0, 0.2933], ["F", "4g", 0.1853, 0.6853, 0]], "relaxed_in": "r²SCAN+U (U = 2.7 eV on Mo)", "before_relaxation": {"source": "a guess, made by putting other elements into another crystal's structure, with its cell estimated from like compounds, by learned potentials and a fit to DFT's volumes", "space_group": "P2_1/c", "cell": {"a": 6.955, "b": 5.776, "c": 5.678, "beta": 91.12}, "sites": [["Fr", "2a", 0, 0, 0], ["Mo", "2d", 0.5, 0, 0.5], ["F", "4e", 0.2052, 0.0057, 0.5007], ["F", "4e", 0.497, 0.7077, 0.2936]]}}, "values": {"formation_energy_eV_per_atom": -2.903, "energy_above_hull_meV_per_atom": 0, "band_gap_eV": 3.87, "gap_is_direct": false, "least_direct_gap_eV": 3.91, "density_g_per_cm3": 5.82, "volume_Å3_per_atom": 18.79, "magnetic_order": "antiferromagnetic", "kind_of_order_is_decided_in_this_method": true, "net_moment_μB_per_formula_unit": 0.0, "formation_energy_with_spin_orbit_eV_per_atom": -2.902, "band_gap_with_spin_orbit_eV": 3.85, "dimensions_of_bonding": 3, "is_polar": false, "nearest_neighbours_Å": {"Mo–F": 2.03, "Fr–F": 3.19}, "neighbours": {"Fr": "12 F (8 at 3.19 and 4 at 3.77 Å) [4 more F at 4.30 Å]", "Mo": "6 F (2 at 2.03 and 4 at 2.08 Å) [MoF₆ octahedron]", "F1": "1 Mo at 2.03 Å and 4 Fr at 3.19 Å", "F2": "2 Mo at 2.08 Å (151° apart) and 2 Fr at 3.77 Å"}, "lowest_mixture_of_other_formulas": [{"formula": "Fr2MoF5", "space_group": "P4/mmm", "share_of_atoms": 0.667, "formation_energy_eV_per_atom": -2.93, "structure_is_by_analogy": true}, {"formula": "MoF3", "space_group": "R-3c", "share_of_atoms": 0.333, "formation_energy_eV_per_atom": -2.795, "structure_is_from": "the Materials Project"}], "energy_above_that_mixture_meV_per_atom": -19}, "notes_on_the_results": {"notes": ["DFT reaches this structure both by itself and after a learned potential has taken the relaxation's first steps. No distortion of lower symmetry was looked for, except any that an order of spins or orbitals brings, so the crystal may be unstable against one.", "The crystal's relaxation began in space group P2_1/c with 12 atoms in the primitive cell, and ended within 0.03 Å of the higher symmetry of space group P4/mbm.", "Through its 6 F, Mo shares corners with 4 Mo (Mo–F–Mo 151°). That count leaves out Fr.", "Another structure of this formula, one built by analogy with a form of CsCrF₄, in space group P-62m, lies 9 meV per atom above the crystal.", "Occupations of the d shells' natural orbitals, out of 1 for each spin, with U = 2.7 eV on Mo: Mo, majority 0.98 × 3, 0.24, 0.20 and minority 0.21, 0.18, 0.10 × 2, 0.08.", "The band gap is indirect, from X to Γ. The least direct gap lies at Z."]}, "run_times": {"relaxation_and_ground_state": ["The learned potential PET-MAD, first guess at the structure, which DFT may not use (12 atoms): 13 s on 4 vCPUs (Intel Xeon).", "r²SCAN+U single point, 12 runs: from 11 s (12 atoms, 36 k-points, light settings) to 50 s (24 atoms, 18 k-points, spin-polarised, light settings) on 4 vCPUs (Intel Xeon), summing to 6.4 min.", "r²SCAN+U single point, 2 runs (24 atoms, 16 k-points, spin-polarised, light settings): 19 to 26 s each on 16 vCPUs (Intel Xeon).", "r²SCAN+U relaxation, 8 runs (spin-polarised): from 21 s (12 atoms, 36 k-points, 6 steps) to 2.2 min (12 atoms, 48 k-points, 17 steps) on 16 vCPUs, summing to 9.6 min.", "r²SCAN+U single point with band energies, 2 runs (12 atoms, 200 k-points, spin-polarised): 48 s (bands at 66 k-points) and 52 s (bands at 146 k-points) on 16 vCPUs (Intel Xeon).", "r²SCAN+U single point with band energies (12 atoms, 36 k-points, bands at 11 k-points, spin-polarised): 50 s on 4 vCPUs (Intel Xeon).", "r²SCAN+U+SOC single point with band energies (12 atoms, 36 k-points, bands at 11 k-points): 81 s on 16 vCPUs (Intel Xeon).", "Together these used 4.1 vCPU-hours."]}}